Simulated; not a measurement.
{"formula": "Ba3SeS2", "space_group": "C2/c", "property": "orbital make-up of the electronic states", "method": {"name": "r²SCAN+rVV10, with Löwdin's projections of the states", "program": "our DFT code", "known_error": "In our tests on 61 crystals, our DFT code and VASP agreed within 0.05 eV on a centre and 1 point on a share nine times in ten, but another choice of orbitals often changes a share by 10 to 60% of itself, and typically moves a centre by 0.1 eV, or by 0.3 for an early metal's d and 0.7 for a metal's p."}, "notes": ["Our DFT code projects the states on free atoms' orbitals, made orthogonal by Löwdin's method, and our own script averages over energy, so counts and shares are approximate.", "A shell's centre is the mean energy of the middle 80% of its filled states, over all its element's atoms, and its marks are the means around their 10% and 90% points. Its count includes its share of the bonds, so a formally empty shell has one too.", "Energies are from the valence-band top, and states are counted down to −17 eV. A shell may have gaps between its marks, so its centre is a mean and needn't be a level. Weight in a distant band can pull a mark far out, and the centre too.", "The shares of the highest filled and the lowest empty state are means over any states that are degenerate with them. Those within 0.3 eV can differ, since a flatter band nearby can outweigh that state.", "The rest of the states lies in shells that aren't named, such as most elements' outer s, or in no orbital, as between the atoms. Most metals' empty p shells aren't projected on, so their neighbours' counts and shares take in part of that weight.", "The empty d shell of Ba is projected on for the shares, and not for the counts.", "The d shell of Ba is wide enough to take in part of the neighbours' states, so its weight in the filled states can be too high.", "These states are calculated without spin–orbit coupling, which would split Ba 5p and Se 4p.", "The remaining notes are on the crystal's structure and ground state.", "The gap in r²SCAN+rVV10 is typically 20 to 30% too narrow, by our tests."], "values": {"filled_shells": {"Ba 5p": {"electrons_per_atom": 6.0, "centre_eV": -11.7, "lower_mark_eV": -12.3, "upper_mark_eV": -10.7}, "Se 4p": {"electrons_per_atom": 5.5, "centre_eV": -0.72, "lower_mark_eV": -1.5, "upper_mark_eV": -0.2}, "S 3p": {"electrons_per_atom": 5.5, "centre_eV": -0.86, "lower_mark_eV": -1.5, "upper_mark_eV": -0.4}}, "shares_within_0.3_eV_of_the_valence_band_top_percent": {"Se 4p": 51, "S 3p": 38, "Ba 5d": 7, "the rest": 4}, "shares_within_0.3_eV_of_the_conduction_band_bottom_percent": {"Ba 5d": 96, "S 3p": 1, "Se 4p": 1, "the rest": 2}, "shares_of_the_highest_filled_state_percent": {"Se 4p": 52, "S 3p": 45, "Ba 5d": 1, "the rest": 3}, "shares_of_the_lowest_empty_state_percent": {"Ba 5d": 98, "the rest": 2}}, "structure": {"cell": {"a": 7.919, "b": 13.716, "c": 7.914, "beta": 109.45}, "sites": [["Ba", "4c", 0.25, 0.25, 0], ["Ba", "8f", 0.2422, 0.0861, 0.501], ["Se", "4e", 0, 0.582, 0.25], ["S", "4e", 0, 0.251, 0.25], ["S", "4e", 0, 0.9165, 0.25]], "relaxed_in": "r²SCAN+rVV10", "starting_structure": "a calculated one from the Alexandria database"}, "ground_state": {"method": "r²SCAN+rVV10", "program": "our DFT code", "energy_above_hull_meV_per_atom": 6, "magnetic_order": "none"}, "notes_on_the_results": {"notes": ["The highest energy at which Ba 5p holds most of the states is −11.48 eV, and the next band begins 0.60 eV above that."]}, "run_times": {"this_property": ["Our DFT code, r²SCAN+rVV10 single point with density of states, 2 runs (12 atoms, 4×4×4 k-mesh, 648-point k-mesh for the density of states): 34 to 46 s each on 16 vCPUs (AMD EPYC).", "Of these, the runs added for the analysis of the shells (methods run: r²SCAN+rVV10) used 9.1 vCPU-minutes.", "Of these, the runs added for the analysis of the band edges (methods run: r²SCAN+rVV10) used 12 vCPU-minutes.", "A calculation may also rest on runs that weren't added for it."]}}